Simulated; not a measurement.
{"formula": "MoNi2Rh", "space_group": "I-4m2", "property": "Bader charges", "method": {"name": "r²SCAN, with Bader's analysis of the density", "program": "our DFT code", "known_error": "In our tests on over 100 crystals, our DFT code's and VASP's mean charges of an element differed by 0.01 e in the median, and by about 0.3 e at most, in perchlorates, where our DFT code's match a calculation with all the electrons."}, "notes": ["A Bader charge is not an oxidation state: in a salt it's usually smaller, and in an alloy it also counts how the atoms share the space.", "Our own script averages the atoms' charges, and gives any maximum of the density on a bond between two like atoms of a non-metal or metalloid to those atoms.", "Electrons between the atoms, as in an electride, count as an atom's unless the density has a maximum there."], "caution": "The crystal's structure or ground state is in some doubt; see the notes after the results.", "values": {"mean_charges_e": {"Mo": 0.88, "Ni": -0.16, "Rh": -0.56}, "mean_basin_volumes_Å3": {"Mo": 12.9, "Ni": 11.0, "Rh": 14.9}}, "structure": {"cell": {"a": 3.649, "c": 7.488}, "sites": [["Mo", "2a", 0, 0, 0], ["Ni", "2b", 0, 0, 0.5], ["Ni", "2c", 0, 0.5, 0.25], ["Rh", "2d", 0, 0.5, 0.75]], "relaxed_in": "r²SCAN", "starting_structure": "a calculated one from the Alexandria database"}, "ground_state": {"method": "r²SCAN", "program": "our DFT code", "energy_above_hull_meV_per_atom": 25, "magnetic_order": "none"}, "notes_on_the_results": {"notes": ["The remaining notes are on the crystal's structure and ground state.", "The crystal lies 25 meV per atom above another structure of this formula, one built by analogy with a form of MoNi₂Ir, in space group Pnma."]}, "run_times": {"this_property": ["Our DFT code, r²SCAN single point with Bader charges (4 atoms, 4,500 k-points): 73 s on 4 vCPUs (Intel Xeon)."]}}